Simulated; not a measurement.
{"formula": "Ba3Au2Zn4", "space_group": "C2/m", "property": "plasma frequency and Fermi velocity", "method": {"name": "r²SCAN", "program": "The DFT code and BoltzTraP2 26.3.1", "known_error": "In our tests on 28 metals, its plasma frequencies missed the measured ones by 13% in the median and were mostly too high, most of all in the magnets Fe and FeSn, at 1.7 and 2.6 times the measured."}, "notes": ["BoltzTraP2 interpolated the bands from 4942 irreducible k-points. The sums over the Fermi surface are at 300 K, without spin–orbit coupling. The plasma frequency is Drude's, unscreened. All electrons are taken to have one mean free path λ, which isn't calculated. Correlations that make electrons heavier are left out."], "values": {"plasma_frequency_eV": 4.25, "rms_fermi_velocity_1e5_m_per_s": 5.78, "resistivity_times_mean_free_path_1e-16_ohm_m2": 17.2, "lowest_plasma_frequency_eV": 3.76, "highest_plasma_frequency_eV": 4.57, "resistivity_times_mean_free_path_along_best_axis_1e-16_ohm_m2": 16.4, "resistivity_times_mean_free_path_along_worst_axis_1e-16_ohm_m2": 18.3}, "structure": {"cell": {"a": 12.127, "b": 4.627, "c": 9.162, "beta": 101.49}, "sites": [["Ba", "2a", 0, 0, 0], ["Ba", "4i", 0.331, 0, 0.3358], ["Au", "4i", 0.3891, 0, 0.7237], ["Zn", "4i", 0.0522, 0, 0.3865], ["Zn", "4i", 0.2746, 0, 0.946]], "relaxed_in": "r²SCAN", "starting_structure": "a calculated one from the Alexandria database"}, "ground_state": {"method": "r²SCAN", "program": "dft", "energy_above_hull_meV_per_atom": 31, "magnetic_order": "none"}, "notes_on_the_results": {"notes": ["The plasma frequency is 4.57 eV along b, 4.37 at 12° from [10−1] and 3.76 at 4° from [101], with a root mean square of 4.25. On their own k-mesh, these sums have 0.58 states per eV and atom at the Fermi level.", "The resistivity times λ is 16.4 × 10⁻¹⁶ Ω m² along b, 17.1 at 17° from a and 18.3 at 17° from the normal to the ab plane, with a harmonic mean of 17.2."]}, "run_times": {"this_property": ["r²SCAN single point with band energies, 13 runs (9 atoms, 200 k-points): from 13 s (bands at 224 k-points) to 43 s (bands at 1,236 k-points) on 16 vCPUs (AMD EPYC), summing to 5.6 min.", "BoltzTraP2, band interpolation and Boltzmann transport, 4 runs (9 atoms): from 5 s (6 bands, 86 irreducible k-points) to 18 s (6 bands, 1,675 irreducible k-points) on 4 vCPUs (AMD EPYC), summing to 39 s.", "BoltzTraP2, band interpolation and Boltzmann transport (9 atoms, 7 bands, 4,942 irreducible k-points): 59 s on 32 vCPUs (AMD EPYC).", "Together these used 2.1 vCPU-hours."]}}